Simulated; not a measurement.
{"formula": "YSi2", "space_group": "P6/mmm", "property": "core-level shift in X-ray photoemission", "of": {"line": "Y 3d", "reference": "yttrium, in space group 194"}, "method": {"name": "r²SCAN without spin–orbit coupling, with a core electron lifted to the Fermi level on one atom in a supercell of 81 atoms, and the valence electrons relaxed (ΔSCF). Our own script subtracts the reference crystal's result", "program": "VASP 6.6.1", "known_error": "In our tests on 43 lines of metals it missed the measured shifts by 0.3 eV on average, and Pd's and Pt's in intermetallics were about 0.6 too high."}, "notes": ["A positive shift is a higher binding energy than the reference's. The initial-state part is from the level's depth in the ground state, and the screening part is positive where the hole is screened less well than in the reference. Satellites, vibrations and surfaces are left out.", "The level's depth is from the crystal's own cell, and the screening part from two runs of the supercell with the same settings, with the hole and without. There the hole's atom is a species of its own, and the others may have softer PAW files.", "The reference was calculated at its measured structure.", "The remaining notes are on the crystal's structure and ground state.", "A real form can lie above another if it is made at high pressure or temperature. DFT can also misrank two forms, as r²SCAN puts rutile above anatase, and hcp Co above bcc."], "values": {"binding_energy_from_the_fermi_level_eV": 156.2, "binding_energy_shift_eV": 0.4, "initial_state_part_eV": 0.2, "screening_part_eV": 0.19, "counted_from": "the Fermi level", "reference_counted_from": "the Fermi level"}, "structure": {"cell": {"a": 4.066, "c": 4.002}, "sites": [["Y", "1a", 0, 0, 0], ["Si", "2d", "1/3", "2/3", 0.5]], "relaxed_in": "r²SCAN", "starting_structure": "a calculated one from the Materials Project"}, "ground_state": {"method": "r²SCAN", "program": "our DFT code", "energy_above_hull_meV_per_atom": 96, "magnetic_order": "none"}, "notes_on_the_results": {"notes": ["The remaining notes are on the crystal's structure and ground state.", "Another structure of this formula, one from the Materials Project in space group I4_1/amd, lies 17 meV per atom below the crystal."]}, "run_times": {"this_property": ["VASP, r²SCAN ground state with its core levels, 2 runs: 39 s (3 atoms, 4,352 k-points) and 54 s (2 atoms, 3,888 k-points) on 16 vCPUs (Intel Xeon).", "VASP, r²SCAN ΔSCF core-level binding energy from a ground state and a core-hole run, 2 runs (3×3×3 k-mesh): 9.4 min (36 atoms) and 18 min (81 atoms) on 16 vCPUs.", "Together these used 7.8 vCPU-hours.", "Its runs, timed or not, include those on its reference."]}}